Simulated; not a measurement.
{"formula": "KV2O4(IO3)3", "space_group": "Ima2", "property": "spin–orbit splittings at the band edges", "method": {"name": "r²SCAN with spin–orbit coupling", "program": "dft", "known_error": "In our tests on 11 semiconductors with no atom heavier than tellurium, r²SCAN's split-off energies were typically 5% under the measured ones (in Carrier and Wei, arXiv:cond-mat/0403409), while its gaps are usually too narrow, and its spin splittings have had only one test against measurement (Sakano et al., arXiv:1205.3005)."}, "notes": ["The bands, and so the gap, were made self-consistent with spin–orbit coupling, with no atom moved.", "Coordinates of k are in the reciprocal axes of the conventional cell.", "The remaining notes are on the crystal's structure and ground state.", "The gap in r²SCAN is typically 20 to 30% too narrow, by our tests."], "structure": {"cell": {"a": 13.806, "b": 10.267, "c": 8.093}, "sites": [["K", "4b", 0.25, 0.1064, 0.0047], ["V", "8c", 0.129, 0.017, 0.4594], ["I", "4b", 0.25, 0.7199, 0.2141], ["I", "8c", 0.0113, 0.2457, 0.2268], ["O", "4a", 0, 0, 0.5043], ["O", "4b", 0.25, 0.5191, 0.8795], ["O", "4b", 0.25, 0.6525, 0.4179], ["O", "8c", 0.0408, 0.1581, 0.9037], ["O", "8c", 0.1005, 0.11, 0.2551], ["O", "8c", 0.0973, 0.6597, 0.7982], ["O", "8c", 0.1496, 0.6175, 0.1309], ["O", "8c", 0.1531, 0.141, 0.5743]], "relaxed_in": "r²SCAN", "starting_structure": "a measured one from the Crystallography Open Database"}, "values": {"r²SCAN_gap_without_the_coupling_eV": 1.85, "r²SCAN_gap_with_the_coupling_eV": 1.85, "valence_top_at": "near k = (0.83, 0, 0)", "conduction_bottom_at": "zone-boundary point k = (1, 0, 0)", "valence_spin_splitting_meV": 5, "conduction_spin_splitting_meV": 0, "conduction_spin_splitting_coefficient_α_eV_Å": "under 0.05"}, "ground_state": {"method": "r²SCAN", "program": "dft", "energy_above_hull_meV_per_atom": 4, "magnetic_order": "none"}, "notes_on_the_results": {"notes": ["Without the coupling, neither edge is a threefold level that lies clear of the other bands, so no split-off energy is given.", "Spins at the valence edge: the band's two branches lie 4.5 meV apart. The edge lies 0.076 Å⁻¹ from the zone-boundary point k = (1, 0, 0), where time reversal makes them meet, and 6.2 meV higher than the band there. That is more than the splitting, so the edge has been moved by something else, and no linear coefficient describes it. Close to that point the band's branches part by 2αk, with α of 0.07 eV Å along [1 0 0] and next to nothing across it, which doesn't count as the edge's.", "Spins at the conduction edge: the band's two branches lie within 1 meV of each other. Near the zone-boundary point k = (1, 0, 0) they have no splitting that is linear in k, or one with a coefficient under 0.05 eV Å. The fit gives about 0.032, which is too small to be resolved here."]}, "run_times": {"this_property": ["r²SCAN+SOC single point with band energies (38 atoms, 3×3×3 k-mesh, with a search for the band edges over many further k-points): 2.3 min on 16 vCPUs (AMD EPYC)."]}}